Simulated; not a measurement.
{"material": "amorphous ZnSnO₃", "defect": "interstitial Co", "method": "These results are calculated by density functional theory, in the hybrid HSE06 unless a key names another functional. The film is modelled by 6 periodic cells, with no surface, which were chosen from 8 for a low energy and a wide gap. First the learned potential PET-MAD-S 1.6 quenched them from the melt at about 60 K/ps, with springs to keep hot anions from pairing. r²SCAN then aged each by keeping whichever of over 100 local disturbances lowered it, and r²SCAN+rVV10 relaxed it to zero stress. Plain r²SCAN then relaxed its atoms once more. Each site is a random hollow of a cell. The film only relaxes about the defect, and isn't melted or annealed with it, so an impurity that was there during growth may be bonded otherwise. The search can move the defect by a bond or more, and to another place at each charge. Our plane-wave PAW DFT code relaxed each charge at fixed volume and spin, first in r²SCAN (500 eV) from distorted starts and from the neighbouring charges' structures, and then in HSE06 (450 eV) from the best of those, and at some sites also from the bond that two holes make in the cell with nothing added, at the k-point (¼, ¼, ¼), with Γ too for the band edges. Spin–orbit coupling and zero-point motion are left out. Charged cells have Kumagai and Oba's correction, and vertical levels that of Gake et al., both in our own code, with the film's dielectric constants from perturbation theory in r²SCAN, at Γ in one to three of its cells. A carrier that is trapped away from the defect gets a point charge of its own, even in a neutral cell. Where such a neutral has one pair and no spin, the defect's point charge is shifted by the dipole of the ions' moves. With a distant carrier the correction is rough, and can be off by more than the error stated below.", "known_error": "In our tests, mostly on vacancies, H and main-group guests in oxides and nitrides, a site's thermodynamic level in HSE06 moved by 0.05 eV in VASP at the same structures (root mean square), by 0.2 in a cell four times as large, and by 0.2 with 60% more starts, which moved a mean of six sites by 0.1. Most hardly moved, and a few by 1 eV or more. Those starts moved HSE06's vertical levels by 0.4 eV, and formation energies in both HSE06 and r²SCAN by 0.2, apart from two sites in Si₃N₄. Where we compared them, HSE06's gaps of such cells lay from about 1.5 eV under measured ones (SiO₂ and AlN) to about 1 over (Nb₂O₅), so whether a level near an edge is in a real film's gap isn't settled.", "check_against_measurements": "In HSE06, eleven vertical levels in amorphous oxides were 0.9 eV from measured absorption, photoemission and detrapping energies (root mean square), which misses our bar of 0.6, though an absorption also has the attraction that these leave out. The error in a change was 1.2 eV, against 2.1 for predicting none. HSE06's thermodynamic levels in two silicate glasses failed against redox potentials in melts: under 80% of pairs were in order, and changes were worse than predicting none. A melt compensates each charge and these cells don't, and the errors follow the defect's charge, by about 1 eV for each unit.", "definitions": "A level is the Fermi level at which two relaxed charges are equal in energy, whatever barrier lies between them. A vertical level keeps the atoms of its first charge, and has no attraction between electron and hole. Each method's edges are its own highest filled and lowest empty levels of the same cell with nothing added. They can be tail states, and they and the film's own traps can lie on the miscoordinated atoms that a fast quench leaves. U is the level at which a charge gains an electron less that at which it loses one. It is given only at sites where every carrier is on or beside the defect, and the spin on the Co changes in both steps with no bond between anions made or broken, so its mean needn't be the difference of the mean levels. A carrier counts as spread if under about half of it lies in a sphere of 15 atoms' volume. So small a cell can't hold a shallow, hydrogen-like state. A state with no unpaired electron is spin-restricted. Each method has its own state of each charge, which is the lowest that it found before any correction, except that one with a spread carrier has to be 0.7 eV lower to count, and one with a carrier trapped elsewhere 0.5 eV. Charges that weren't tried can be lower, as the film itself can trap further carriers. A bond is any contact within 0.45 Å of the covalent radii's sum that no third atom bridges at over 80°. But two cations, or two anions, that have two N or O neighbours in common count as bonded only if they share a filled orbital near the gap. Formation energies have the Fermi level at the method's own valence edge, and exchange atoms with fcc Co. They leave out what the glass itself gained, where undoing the defect shows a gain. If the Co held all the change, its formal valence would be the charge. An atom's spin or share is that in its Voronoi cell. Where a state lists contacts between the film's cations, two that have an N or O neighbour in common appear only if they share a filled orbital near the gap. A real bond can be missing from that list.", "charges_tried": ["+4", "+3", "+2", "+1", "0"], "site": "1 of 6", "place_angstrom": [0.69, 1.39, 8.47], "the_host_cells_atoms_by_number_of_bonds_in_r2scan": {"O": {"2": 1, "3": 37, "4": 25}, "Sn": {"4": 1, "5": 3, "6": 17}, "Zn": {"4": 13, "5": 8}}, "structure_before_relaxing_made_from_the_r2scan_host": {"lattice_angstrom": [[10.799, 0.252, 0.291], [0.252, 10.941, -0.074], [0.291, -0.074, 10.643]], "positions_angstrom": {"O1": [6.51, 0.92, 1.59], "O2": [8.51, 8.46, 8.79], "O3": [3.35, 7.03, 10.05], "O4": [1.83, 7.25, 5.17], "O5": [8.7, 5.5, 8.69], "O6": [9.95, 6.02, 1.6], "O7": [6.91, 10.3, 9.82], "O8": [4.83, 1.74, 10.33], "O9": [7.88, 2.51, 9.58], "O10": [3.38, 1.54, 7.78], "O11": [5.25, 3.6, 7.55], "O12": [9.6, 1.03, 5.96], "O13": [0.93, 9.76, 4.57], "O14": [3.6, 4.59, 0.73], "O15": [1.62, 7.01, 1.68], "O16": [9.94, 3.93, 10.55], "O17": [7.92, 3.6, 6.75], "O18": [5.85, 6.64, 6.92], "O19": [7.98, 9.49, 5.99], "O20": [0.37, 5.46, 3.86], "O21": [3.72, 10.07, 10.21], "O22": [7.04, 3.66, 1.33], "O23": [10.04, 3.41, 4.67], "O24": [1.67, 1.72, 10.28], "O25": [6.2, 4.75, 9.78], "O26": [8.6, 6.66, 6.14], "O27": [9.25, 11.02, 8.39], "O28": [8.6, 8.75, 1.28], "O29": [1.96, 3.29, 6.01], "O30": [10.8, 5.48, 7.01], "O31": [9.49, 2.58, 2.19], "O32": [4.8, 1.53, 5.27], "O33": [3.15, 5.47, 6.84], "O34": [3.21, 10.28, 5.42], "O35": [1.3, 3.38, 1.96], "O36": [5.71, 9.14, 1.21], "O37": [1.4, 10.39, 7.95], "O38": [10.59, 8.8, 6.87], "O39": [5.91, 4.59, 4.98], "O40": [3.18, 5.03, 4.1], "O41": [9.2, 10.91, 3.46], "O42": [5.79, 10.15, 3.89], "O43": [6.98, 7.64, 3.64], "O44": [5.98, 7.48, 9.57], "O45": [0.38, 8.91, 0.02], "O46": [1.98, 4.32, 9.0], "O47": [11.11, 6.68, 9.24], "O48": [5.64, 9.64, 7.41], "O49": [2.97, 8.11, 7.64], "O50": [1.06, 10.74, 1.96], "O51": [4.67, 7.82, 4.86], "O52": [1.94, 1.51, 4.16], "O53": [9.42, 0.45, 0.53], "O54": [4.78, 3.0, 2.86], "O55": [8.41, 5.19, 3.49], "O56": [4.76, 6.61, 2.02], "O57": [3.22, 8.94, 2.57], "O58": [7.09, 2.25, 4.18], "O59": [9.94, 8.42, 3.5], "O60": [6.85, 1.24, 7.35], "O61": [3.83, 0.55, 2.27], "O62": [10.58, 2.77, 7.88], "O63": [7.37, 6.58, 0.84], "Sn64": [2.48, 10.59, 3.38], "Sn65": [10.82, 4.52, 8.84], "Sn66": [9.68, 7.17, 7.73], "Sn67": [8.8, 1.93, 7.72], "Sn68": [8.12, 4.8, 10.51], "Sn69": [9.74, 9.96, 5.19], "Sn70": [7.51, 10.16, 7.87], "Sn71": [2.51, 0.41, 9.1], "Sn72": [6.2, 2.79, 5.97], "Sn73": [8.1, 1.92, 0.8], "Sn74": [10.1, 9.98, 1.9], "Sn75": [10.3, 4.42, 2.87], "Sn76": [1.59, 5.22, 5.44], "Sn77": [5.09, 10.94, 0.46], "Sn78": [5.5, 1.13, 3.38], "Sn79": [1.82, 8.97, 6.3], "Sn80": [7.45, 8.41, 10.55], "Sn81": [4.7, 6.2, 0.04], "Sn82": [5.17, 8.38, 2.98], "Sn83": [8.53, 7.08, 2.59], "Sn84": [4.56, 5.96, 5.49], "Zn85": [5.11, 9.93, 5.66], "Zn86": [2.45, 8.61, 0.64], "Zn87": [6.69, 4.13, 3.25], "Zn88": [0.41, 2.14, 5.58], "Zn89": [4.82, 8.05, 8.12], "Zn90": [9.0, 1.83, 4.1], "Zn91": [2.35, 6.45, 8.49], "Zn92": [0.93, 7.38, 3.45], "Zn93": [10.67, 10.22, 9.44], "Zn94": [3.22, 3.55, 7.62], "Zn95": [0.45, 1.55, 1.29], "Zn96": [11.11, 7.16, 0.51], "Zn97": [2.97, 1.35, 5.91], "Zn98": [5.0, 3.22, 0.96], "Zn99": [6.78, 5.19, 7.82], "Zn100": [5.9, 2.32, 8.89], "Zn101": [7.08, 7.7, 5.61], "Zn102": [2.95, 5.79, 2.3], "Zn103": [2.87, 3.06, 3.32], "Zn104": [9.0, 4.88, 5.54], "Zn105": [2.08, 3.57, 0.09], "Co106": [0.69, 1.39, 8.47]}}, "gap_in_hse06_ev": 2.4, "gap_in_r2scan_ev": 1.2, "levels": [{"charges": "+4/+3", "above_valence_edge_in_hse06_ev": -0.11, "below_conduction_edge_in_hse06_ev": 2.52, "above_valence_edge_in_r2scan_ev": -0.26, "notes_on_hse06": ["Here it lies below the valence edge, so charge +4 is at best metastable."]}, {"charges": "+3/+2", "above_valence_edge_in_hse06_ev": 0.85, "below_conduction_edge_in_hse06_ev": 1.55, "above_valence_edge_in_r2scan_ev": 0.48}, {"charges": "+2/+1", "above_valence_edge_in_hse06_ev": 3.42, "below_conduction_edge_in_hse06_ev": -1.02, "above_valence_edge_in_r2scan_ev": 2.16, "notes_on_hse06": ["Here it lies above the conduction edge, so charge +1 is at best metastable."]}, {"charges": "+1/0", "above_valence_edge_in_hse06_ev": null, "below_conduction_edge_in_hse06_ev": null, "notes_on_hse06": ["Here there is no value, as a carrier is spread over the cell at charge 0."]}], "vertical_levels": [{"from_charge": "+4", "to_charge": "+3", "above_valence_edge_in_hse06_ev": 1.06, "below_conduction_edge_in_hse06_ev": 1.34}, {"from_charge": "+3", "to_charge": "+2", "above_valence_edge_in_hse06_ev": 2.28, "below_conduction_edge_in_hse06_ev": 0.12}, {"from_charge": "+2", "to_charge": "+3", "above_valence_edge_in_hse06_ev": -0.33, "below_conduction_edge_in_hse06_ev": 2.73, "notes_on_hse06": ["Here it lies within the valence band."]}, {"from_charge": "+1", "to_charge": "+2", "above_valence_edge_in_hse06_ev": 1.59, "below_conduction_edge_in_hse06_ev": 0.81}], "u_by_charge_in_hse06_ev": {"+3": 0.96, "+2": 2.57}, "states_in_hse06": [{"charge": "+4", "unpaired_electrons": 3, "carriers": "on or beside the defect", "formation_energy_in_r2scan_ev": -2.24, "correction_included_in_hse06_ev": 2.31, "bonds_of_the_added_Co": "O at 1.77, O at 1.78, O at 1.81, O at 1.89, O at 1.93 Å", "atoms_with_most_spin": [{"atom": "Co106", "spin": 2.51}, {"atom": "O27", "spin": 0.2, "from_the_added_atom_angstrom": 1.9, "bonds": "Co at 1.89, Sn at 2.00, Sn at 2.04 Å"}, {"atom": "O37", "spin": 0.19, "from_the_added_atom_angstrom": 1.8, "bonds": "Co at 1.78, Zn at 1.95, Sn at 2.05 Å"}, {"atom": "O12", "spin": 0.14, "from_the_added_atom_angstrom": 1.8, "bonds": "Co at 1.77, Zn at 2.04, Sn at 2.08 Å"}], "other_minima": [{"uncorrected_energy_over_this_in_hse06_ev": 0.0, "unpaired_electrons": 3, "carriers": "some trapped elsewhere in the film"}, {"uncorrected_energy_over_this_in_hse06_ev": 0.06, "unpaired_electrons": 1}, {"uncorrected_energy_over_this_in_hse06_ev": 0.43, "unpaired_electrons": 5}], "unpaired_electrons_tried_in_either_method": [1, 3, 5], "starts": {"HSE06": 4, "r²SCAN": 32}, "largest_force_ev_per_angstrom": 0.02, "relaxed_positions_of_atoms_that_moved_over_0.15_angstrom": {"O4": [1.23, 7.0, 5.45], "O5": [8.37, 5.79, 8.93], "O6": [9.71, 5.57, 1.18], "O8": [4.54, 1.61, 10.33], "O9": [7.32, 2.17, 9.73], "O10": [3.56, 1.56, 7.81], "O12": [10.27, 0.55, 5.8], "O13": [1.13, 9.24, 4.08], "O15": [1.46, 6.65, 1.77], "O16": [9.57, 3.48, 9.68], "O19": [8.3, 9.47, 6.0], "O20": [0.25, 5.14, 4.04], "O23": [9.8, 3.21, 4.6], "O24": [1.45, 2.12, 9.94], "O25": [6.2, 4.75, 10.02], "O26": [8.83, 6.7, 6.22], "O27": [9.31, 11.23, 8.26], "O28": [8.72, 8.64, 1.24], "O29": [1.81, 3.16, 6.41], "O30": [10.78, 5.14, 7.34], "O31": [9.41, 2.6, 2.04], "O34": [3.18, 10.38, 5.31], "O37": [1.43, 10.7, 8.37], "O38": [11.14, 9.43, 6.93], "O40": [3.08, 4.89, 4.23], "O41": [9.36, 10.74, 3.35], "O43": [6.74, 7.58, 3.89], "O45": [0.61, 8.72, 0.2], "O46": [2.09, 4.44, 9.03], "O47": [11.27, 7.21, 9.14], "O48": [5.9, 9.5, 7.19], "O49": [2.91, 8.28, 7.66], "O50": [1.05, 10.94, 1.78], "O51": [4.04, 7.72, 4.81], "O56": [4.68, 6.68, 2.14], "O59": [9.74, 8.09, 3.63], "O62": [10.54, 2.15, 7.61], "O63": [7.21, 6.64, 0.98], "Sn64": [2.42, 10.68, 3.21], "Sn65": [11.33, 3.66, 8.65], "Sn66": [9.69, 6.9, 7.96], "Sn67": [8.55, 2.26, 8.18], "Sn68": [8.27, 4.91, 10.68], "Sn69": [9.96, 9.65, 4.96], "Sn70": [7.68, 10.15, 7.82], "Sn71": [2.75, 0.71, 9.37], "Sn73": [7.95, 1.83, 0.8], "Sn74": [10.16, 10.06, 1.62], "Sn76": [1.51, 5.04, 5.6], "Sn79": [2.31, 8.62, 5.77], "Sn81": [4.77, 6.28, 0.18], "Sn83": [8.26, 7.13, 2.68], "Zn85": [5.18, 10.42, 5.74], "Zn86": [2.45, 8.33, 0.84], "Zn88": [0.41, 2.1, 5.24], "Zn90": [8.93, 1.65, 3.87], "Zn92": [0.72, 7.06, 3.49], "Zn93": [12.05, 9.08, 9.17], "Zn94": [3.46, 3.66, 7.7], "Zn95": [0.3, 1.64, 0.99], "Zn96": [10.96, 7.0, 0.56], "Zn98": [5.08, 3.29, 0.74], "Zn99": [6.58, 5.31, 8.08], "Zn100": [5.55, 1.95, 8.69], "Zn101": [7.21, 7.76, 5.83], "Zn102": [3.0, 5.72, 2.44], "Zn103": [2.89, 3.05, 3.11], "Zn105": [2.01, 3.92, 0.22], "Co106": [-0.06, -0.02, 7.19]}}, {"charge": "+3", "unpaired_electrons": 4, "carriers": "on or beside the defect", "lowest_of_the_charges_tried_at_fermi_levels": "below 0.85 eV", "formation_energy_in_r2scan_ev": -2.5, "correction_included_in_hse06_ev": 1.4, "bonds_of_the_added_Co": "O at 1.82, O at 1.85, O at 1.86, O at 2.03, O at 2.12 Å", "atoms_with_most_spin": [{"atom": "Co106", "spin": 3.16}, {"atom": "O12", "spin": 0.23, "from_the_added_atom_angstrom": 1.8, "bonds": "Co at 1.85, Zn at 2.00, Sn at 2.05 Å"}, {"atom": "O37", "spin": 0.19, "from_the_added_atom_angstrom": 1.8, "bonds": "Co at 1.82, Zn at 1.93, Sn at 2.02 Å"}, {"atom": "O27", "spin": 0.16, "from_the_added_atom_angstrom": 1.9, "bonds": "Co at 1.86, Sn at 2.00, Sn at 2.03 Å"}], "other_minima": [{"uncorrected_energy_over_this_in_hse06_ev": 0.09, "unpaired_electrons": 2}, {"uncorrected_energy_over_this_in_hse06_ev": 0.11, "unpaired_electrons": 4}], "unpaired_electrons_tried_in_either_method": [0, 2, 4], "starts": {"HSE06": 3, "r²SCAN": 28}, "largest_force_ev_per_angstrom": 0.011, "relaxed_positions_of_atoms_that_moved_over_0.15_angstrom": {"O4": [1.43, 6.92, 5.28], "O5": [8.49, 5.89, 8.92], "O6": [9.67, 5.63, 1.25], "O8": [4.54, 1.61, 10.34], "O9": [7.3, 2.18, 9.74], "O10": [3.56, 1.55, 7.82], "O12": [10.21, 0.51, 5.8], "O13": [1.11, 9.24, 4.08], "O15": [1.5, 6.6, 1.74], "O16": [9.55, 3.51, 9.72], "O17": [7.94, 3.73, 6.88], "O19": [8.19, 9.48, 5.99], "O20": [0.23, 5.12, 4.03], "O23": [9.8, 3.18, 4.64], "O24": [1.44, 2.1, 9.93], "O25": [6.26, 4.79, 9.94], "O26": [8.87, 6.73, 6.21], "O27": [9.23, 11.26, 8.3], "O28": [8.74, 8.63, 1.22], "O29": [1.8, 3.13, 6.42], "O30": [10.83, 5.23, 7.32], "O37": [1.5, 10.63, 8.34], "O38": [10.97, 9.12, 6.89], "O40": [3.11, 4.83, 4.21], "O41": [9.31, 10.69, 3.36], "O43": [6.78, 7.57, 3.84], "O45": [0.63, 8.72, 0.27], "O47": [11.31, 7.23, 9.19], "O48": [5.77, 9.64, 7.3], "O50": [1.03, 10.95, 1.81], "O51": [4.1, 7.74, 4.82], "O59": [9.76, 8.07, 3.62], "O62": [10.47, 2.23, 7.61], "O63": [7.19, 6.65, 0.96], "Sn64": [2.41, 10.66, 3.23], "Sn65": [11.29, 3.71, 8.63], "Sn66": [9.77, 7.08, 7.91], "Sn67": [8.53, 2.29, 8.18], "Sn68": [8.27, 4.95, 10.64], "Sn69": [9.93, 9.61, 5.01], "Sn71": [2.72, 0.69, 9.35], "Sn73": [7.95, 1.85, 0.81], "Sn74": [10.15, 10.06, 1.66], "Sn75": [10.17, 4.29, 2.89], "Sn76": [1.54, 4.98, 5.56], "Sn79": [2.22, 8.62, 5.79], "Sn81": [4.8, 6.27, 0.14], "Sn83": [8.3, 7.08, 2.64], "Zn85": [5.13, 10.38, 5.73], "Zn86": [2.48, 8.28, 0.87], "Zn88": [0.36, 2.0, 5.3], "Zn90": [8.93, 1.59, 3.95], "Zn92": [0.75, 7.05, 3.44], "Zn93": [12.15, 9.06, 9.25], "Zn94": [3.44, 3.64, 7.71], "Zn95": [0.28, 1.63, 0.98], "Zn96": [10.97, 6.99, 0.57], "Zn98": [5.11, 3.26, 0.75], "Zn99": [6.7, 5.33, 8.01], "Zn100": [5.53, 1.95, 8.69], "Zn101": [7.24, 7.72, 5.77], "Zn102": [3.03, 5.66, 2.42], "Zn103": [2.88, 3.0, 3.12], "Zn105": [2.03, 3.87, 0.22], "Co106": [-0.16, -0.13, 7.26]}}, {"charge": "+2", "unpaired_electrons": 3, "carriers": "on or beside the defect", "lowest_of_the_charges_tried_at_fermi_levels": "above 0.85 eV", "formation_energy_in_r2scan_ev": -2.03, "correction_included_in_hse06_ev": 0.73, "bonds_of_the_added_Co": "O at 1.90, O at 1.94, O at 1.99, O at 2.15 Å", "atoms_with_most_spin": [{"atom": "Co106", "spin": 2.72}], "other_minima": [{"uncorrected_energy_over_this_in_hse06_ev": 0.14, "unpaired_electrons": 3}, {"uncorrected_energy_over_this_in_hse06_ev": 0.69, "unpaired_electrons": 3}], "unpaired_electrons_tried_in_either_method": [1, 3], "starts": {"HSE06": 3, "r²SCAN": 20}, "largest_force_ev_per_angstrom": 0.024, "relaxed_positions_of_atoms_that_moved_over_0.15_angstrom": {"O3": [3.48, 7.03, 9.95], "O4": [1.95, 7.07, 5.03], "O5": [9.18, 5.61, 9.03], "O6": [9.79, 5.89, 1.47], "O8": [4.71, 1.62, 10.28], "O9": [7.71, 2.3, 9.47], "O13": [0.98, 9.66, 4.39], "O14": [3.74, 4.59, 0.61], "O15": [1.67, 6.69, 1.68], "O16": [9.77, 3.61, 10.53], "O20": [0.24, 5.43, 3.97], "O21": [3.87, 10.03, 10.26], "O24": [1.65, 1.88, 10.29], "O25": [6.46, 4.93, 9.75], "O26": [8.54, 6.55, 6.43], "O27": [9.25, 11.05, 8.22], "O28": [8.79, 8.72, 1.2], "O29": [1.79, 3.19, 6.14], "O30": [10.91, 5.5, 7.18], "O32": [4.67, 1.66, 5.18], "O36": [5.91, 9.19, 1.32], "O37": [1.6, 10.59, 8.4], "O38": [10.73, 8.77, 6.75], "O40": [3.15, 4.89, 4.16], "O44": [6.01, 7.61, 9.65], "O45": [0.69, 8.8, 0.34], "O46": [1.81, 4.4, 9.08], "O47": [11.33, 7.31, 9.22], "O49": [2.82, 8.22, 7.65], "O50": [1.07, 10.9, 1.94], "O60": [6.73, 1.19, 7.17], "O62": [10.47, 2.48, 8.05], "O63": [7.31, 6.71, 0.95], "Sn65": [10.74, 4.27, 8.84], "Sn66": [9.82, 7.22, 7.79], "Sn67": [8.61, 1.91, 7.54], "Sn68": [8.28, 4.99, 10.7], "Sn71": [2.85, 0.64, 9.38], "Sn73": [8.13, 2.06, 0.7], "Sn74": [10.19, 10.07, 1.81], "Sn79": [1.94, 8.78, 5.98], "Zn86": [2.61, 8.37, 0.82], "Zn88": [0.38, 2.01, 5.42], "Zn92": [0.91, 7.23, 3.37], "Zn93": [12.19, 9.08, 9.33], "Zn100": [5.83, 2.18, 8.8], "Zn102": [3.1, 5.62, 2.33], "Zn105": [2.04, 3.75, 0.19], "Co106": [-0.27, 0.48, 9.02]}}, {"charge": "+1", "unpaired_electrons": 2, "carriers": "on or beside the defect", "formation_energy_in_r2scan_ev": 0.14, "correction_included_in_hse06_ev": 0.31, "bonds_of_the_added_Co": "O at 1.89, O at 1.95, O at 2.05, Zn at 2.48, Zn at 2.57 Å", "atoms_with_most_spin": [{"atom": "Co106", "spin": 2.21}], "other_minima": [{"uncorrected_energy_over_this_in_hse06_ev": -0.63, "unpaired_electrons": 4, "carriers": "some away from the defect"}], "unpaired_electrons_tried_in_either_method": [0, 2, 4], "starts": {"HSE06": 3, "r²SCAN": 21}, "largest_force_ev_per_angstrom": 0.009, "relaxed_positions_of_atoms_that_moved_over_0.15_angstrom": {"O8": [4.78, 1.57, 10.24], "O10": [3.06, 1.57, 7.79], "O21": [3.88, 9.94, 10.29], "O24": [1.78, 1.74, 10.43], "O36": [5.85, 9.09, 1.26], "O37": [1.55, 10.53, 8.21], "O62": [10.44, 2.88, 8.01], "Sn65": [10.75, 4.65, 8.91], "Sn71": [2.8, 0.46, 9.39], "Sn77": [5.23, 10.85, 0.52], "Sn79": [1.88, 8.91, 6.18], "Zn88": [0.46, 2.01, 5.22], "Co106": [1.04, 1.37, 7.54]}}, {"charge": "0", "unpaired_electrons": 3, "carriers": "some spread over the cell", "bonds_of_the_added_Co": "O at 2.00, O at 2.01, O at 2.04, O at 2.05, O at 2.32 Å", "atoms_with_most_spin": [{"atom": "Co106", "spin": 2.71}], "other_minima": [{"uncorrected_energy_over_this_in_hse06_ev": 0.31, "unpaired_electrons": 3}, {"uncorrected_energy_over_this_in_hse06_ev": 0.52, "unpaired_electrons": 3}, {"uncorrected_energy_over_this_in_hse06_ev": 0.68, "unpaired_electrons": 1}], "unpaired_electrons_tried_in_either_method": [1, 3], "starts": {"HSE06": 6, "r²SCAN": 21}, "largest_force_ev_per_angstrom": 0.027, "relaxed_positions_of_atoms_that_moved_over_0.15_angstrom": {"O8": [4.74, 1.62, 10.29], "O19": [8.21, 9.48, 6.04], "O21": [3.84, 9.99, 10.27], "O27": [9.39, 11.11, 8.37], "O37": [1.49, 10.69, 8.24], "O38": [10.9, 8.74, 7.35], "O41": [9.21, 11.0, 3.27], "O48": [5.86, 9.55, 7.3], "O53": [9.5, 0.59, 0.45], "O62": [10.53, 2.68, 8.09], "Sn69": [9.73, 10.08, 4.96], "Sn71": [2.83, 0.5, 9.25], "Sn74": [10.13, 10.02, 1.74], "Sn79": [1.93, 8.87, 6.21], "Zn85": [5.16, 10.19, 5.7], "Zn88": [0.41, 2.09, 5.43], "Zn93": [10.88, 9.66, 9.11], "Zn95": [0.51, 1.6, 1.48], "Co106": [0.03, 1.07, 9.24]}}]}